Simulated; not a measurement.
{"formula": "SrMg30NiO32", "space_group": "P4/mmm", "property": "magnetic ground state among collinear orders", "method": {"name": "r²SCAN+U (U = 2.4 eV on Ni)", "program": "dft", "known_error": "On oxides and halides with a U in our tests, it told rightly whether a magnet has a net moment or is an antiferromagnet in 158 of 184, missed measured ordered moments by 0.3 μB on average, and gave an order to 10 of 11 that really have none. Its competing phases and elements may have used any of our builds. Put on one zero, their energies agreed within 0.13 meV per atom in nine of ten, but about one magnetic run in fifty ended in another state."}, "notes": ["The moments are spins alone, and a site's is that within a sphere whose radius is about 0.4 of its atom's shortest bond.", "A label such as O1 counts that element's sites, in the structure's order.", "In our tests on oxides of divalent Mn or Ni, the gap in r²SCAN with a U was mostly too narrow, by up to 1.8 eV."], "caution": "Some of these results are doubtful; see the notes after them.", "structure": {"cell": {"a": 8.495, "c": 8.488}, "sites": [["Sr", "1a", 0, 0, 0], ["Mg", "1c", 0.5, 0.5, 0], ["Mg", "1d", 0.5, 0.5, 0.5], ["Mg", "2e", 0, 0.5, 0.5], ["Mg", "2f", 0, 0.5, 0], ["Mg", "4j", 0.255, 0.255, 0], ["Mg", "4k", 0.2498, 0.2498, 0.5], ["Mg", "8s", 0.2549, 0, 0.2554], ["Mg", "8t", 0.2505, 0.5, 0.2507], ["Ni", "1b", 0, 0, 0.5], ["O", "2g", 0, 0, 0.2694], ["O", "2h", 0.5, 0.5, 0.251], ["O", "4i", 0, 0.5, 0.2538], ["O", "4l", 0.2704, 0, 0], ["O", "4m", 0.2552, 0, 0.5], ["O", "4n", 0.2538, 0.5, 0], ["O", "4o", 0.2509, 0.5, 0.5], ["O", "8r", 0.2496, 0.2496, 0.25]], "relaxed_in": "r²SCAN+U (U = 2.4 eV on Ni)", "starting_structure": "a calculated one from the Materials Project"}, "values": {"magnetic_order": "antiferromagnetic", "kind_of_order_is_decided_in_this_method": true, "net_moment_μB_per_formula_unit": 0.0, "site_moments_μB": {"Ni": [1.66, -1.66], "O1": [0.04, -0.04], "O5": [0.04, -0.04]}, "list_of_orders": [{"order": "the ground state's order (spins opposed in all of the Ni–Ni pairs at 8.49 Å)", "energy_meV_per_magnetic_atom": -1.0}, {"order": "spins opposed in 2/3 of the Ni–Ni pairs at 8.49 Å", "energy_meV_per_magnetic_atom": -1.0}, {"order": "spins opposed in 1/3 of the Ni–Ni pairs at 8.49 Å", "energy_meV_per_magnetic_atom": -0.9}, {"order": "parallel spins", "energy_meV_per_magnetic_atom": 0}]}, "ground_state": {"method": "r²SCAN+U", "program": "dft", "energy_above_hull_meV_per_atom": 43}, "notes_on_the_results": {"notes": ["By their coarse meshes of k-points, the list's energies can be several meV off.", "Spins are opposed in all of the Ni–Ni pairs at 8.49 Å and in none at 12.01 Å. The spins form alternating (111) layers, 4.9 Å apart. With its spins parallel, the net moment is 2.00 μB per formula unit, which counts the spin outside the spheres too. The spins lie 8.5 Å or more apart and hardly couple, so they would be paramagnetic at all but the lowest temperatures.", "This is the lowest state found from seven collinear starts. The list's distances and energies, per Ni, are from rougher runs with fewer k-points, on the structure relaxed from parallel spins. With the full k-points, and relaxed only where that promised a gain, this state lies 1.0 meV per Ni below parallel spins. Relaxing this order promised next to no gain, so its structure is the one to which the parallel start relaxed. The list leaves out the state without moments, which lies at +1880."]}}